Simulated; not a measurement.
{"material": "amorphous La₀.₇Be₀.₃O₁.₃₅ on 4H-SiC", "family": "amorphous insulators on GaN and silicon carbide", "design": {"channel": "4H-SiC", "host": "La", "guest": "Be", "share": 0.3, "nitrogen": 0}, "what": "one cell of amorphous La₀.₇Be₀.₃O₁.₃₅", "formula": "Be13La30O58", "method": "Quenched from the melt with the learned potential PET-MAD, which also gave the vibrations, and relaxed with its cell in r²SCAN (our DFT code). The gap with vibrations is from one snapshot, so its difference from the gap at rest is noisy. A gap is at Γ. It passes over one filled level for every 20 anions, and up to as many empty ones that are spread over fewer than ten atoms. The optical permittivity is from r²SCAN in VASP.", "check_against_measurements": {"summary": "Barriers for holes were compared with 18 photoemission values from three groups, mostly of simple oxides on GaN. A change of insulator within one group's values was 0.63 eV off, against 1.03 eV for predicting no change, but among the metal oxides alone it was hardly better than predicting no change. Barriers for electrons failed the same check (1.6 eV off, no better than no change), and oxynitrides, the interface's own dipole and the other properties are unchecked.", "properties": {"barrier for holes": {"bar": "missed, with an error in a change of 0.63 eV, where 0.5 was allowed and predicting no change gives 1.03", "least_change_taken_as_resolved": "0.65 eV"}}, "failed": {"barrier for electrons": "an error in a change of 1.63 eV, against a bar of 0.50 and 1.60 for predicting no change"}}, "known_limit": "Against 12 measured cases on GaN and SiC, ten of this method's conduction edges were within about 0.8 eV, as often high as low. MgO's was about 3 eV too low, and that of an oxide of Al and Ti 1.5 eV too high. So a change in the barrier for electrons between insulators was no better than predicting none.", "caveats": ["By our own rule, a cell is partly crystallised if its cations' strongest Bragg peak is over half a perfect crystal's. Glassy ones have 0.15 to 0.4 of it, and some lie between.", "The hybrid's gaps of these glasses can miss those of real films by about 2 eV either way. Silica's is 9.9 eV against a measured 8.9 (Afanas'ev and Stesmans, 2000), and MgO's barriers on GaN are 2.3 eV for holes and 0.1 for electrons, against a measured 1.2 and 2.8 (Supardan and colleagues, 2019)."], "quench_ps": 13.8, "partly_crystallised": false, "density_g_cm3": 5.707, "optical_permittivity_zz": 3.993, "gap_ev": {"r2scan": 4.24, "hse06": 5.272, "dielectric_dependent_pbe0": 6.013, "dielectric_dependent_pbe0_with_vibrations": 5.782}, "cations": {"Be": {"anions_around": 3.231, "median_bond_angstrom": 1.563}, "La": {"anions_around": 6.8, "median_bond_angstrom": 2.484}}, "largest_force_left_ev_angstrom": 0.052, "structure_from_learned_potential": {"lattice_angstrom": [[11.422, 0.0, 0.0], [0.0, 11.422, 0.0], [0.0, 0.0, 11.422]], "sites_fractional": [["O", 0.9876, 0.3269, 0.0406], ["O", 0.4728, 0.2341, 0.8052], ["La", 0.3705, 0.5539, 0.5102], ["O", 0.9815, 0.4425, 0.3887], ["La", 0.9425, 0.6748, 0.7709], ["La", 0.8514, 0.4351, 0.1959], ["O", 0.1041, 0.7921, 0.3202], ["La", 0.2792, 0.8232, 0.2246], ["O", 0.6448, 0.8631, 0.9655], ["O", 0.9028, 0.7826, 0.9727], ["Be", 0.6933, 0.172, 0.0418], ["O", 0.6589, 0.5099, 0.0985], ["La", 0.4793, 0.8497, 0.8415], ["La", 0.8089, 0.9607, 0.9054], ["O", 0.2922, 0.0522, 0.9125], ["Be", 0.547, 0.1325, 0.8644], ["Be", 0.7461, 0.7187, 0.3105], ["La", 0.0089, 0.1497, 0.1516], ["O", 0.7857, 0.8124, 0.7419], ["La", 0.9491, 0.807, 0.1858], ["O", 0.7297, 0.4747, 0.3445], ["La", 0.5176, 0.3147, 0.5773], ["La", 0.8221, 0.4101, 0.5126], ["Be", 0.5334, 0.6897, 0.3149], ["O", 0.2719, 0.6277, 0.1402], ["O", 0.5706, 0.0866, 0.2835], ["O", 0.8892, 0.0235, 0.5462], ["O", 0.3489, 0.0771, 0.1322], ["O", 0.7067, 0.2333, 0.505], ["O", 0.2931, 0.9763, 0.3737], ["La", 0.3735, 0.2486, 0.0103], ["O", 0.3561, 0.9197, 0.6711], ["O", 0.449, 0.6884, 0.6868], ["Be", 0.4249, 0.6002, 0.7979], ["O", 0.0378, 0.7979, 0.5767], ["O", 0.797, 0.5553, 0.8546], ["O", 0.4469, 0.4669, 0.7497], ["O", 0.872, 0.7196, 0.3604], ["O", 0.4924, 0.5586, 0.3074], ["O", 0.1287, 0.8544, 0.0707], ["La", 0.1381, 0.6528, 0.991], ["La", 0.9993, 0.1264, 0.699], ["Be", 0.628, 0.5453, 0.399], ["Be", 0.0924, 0.8967, 0.9454], ["O", 0.5194, 0.3929, 0.9608], ["O", 0.2108, 0.3984, 0.996], ["O", 0.6433, 0.6894, 0.3951], ["La", 0.1724, 0.4422, 0.206], ["O", 0.6587, 0.3762, 0.7516], ["La", 0.3236, 0.1182, 0.6868], ["La", 0.6904, 0.0802, 0.6343], ["O", 0.537, 0.6458, 0.8909], ["O", 0.052, 0.0286, 0.9251], ["O", 0.2188, 0.4953, 0.3909], ["O", 0.7301, 0.7764, 0.19], ["O", 0.8446, 0.6004, 0.6051], ["O", 0.3913, 0.385, 0.1745], ["O", 0.3984, 0.8758, 0.0322], ["La", 0.2304, 0.7598, 0.68], ["Be", 0.635, 0.3973, 0.0306], ["O", 0.4393, 0.3496, 0.3961], ["O", 0.3012, 0.618, 0.8605], ["O", 0.109, 0.8062, 0.8433], ["Be", 0.3353, 0.9945, 0.0265], ["O", 0.9746, 0.3136, 0.6341], ["O", 0.4632, 0.1142, 0.5345], ["La", 0.38, 0.1572, 0.3246], ["O", 0.479, 0.8025, 0.2743], ["Be", 0.1656, 0.0979, 0.894], ["La", 0.724, 0.679, 0.002], ["O", 0.9545, 0.999, 0.2816], ["La", 0.5744, 0.9443, 0.1411], ["O", 0.2973, 0.3271, 0.6032], ["O", 0.7737, 0.07, 0.0847], ["La", 0.0596, 0.6321, 0.4421], ["La", 0.816, 0.8142, 0.5374], ["O", 0.5929, 0.5023, 0.5273], ["O", 0.7306, 0.303, 0.0282], ["La", 0.454, 0.8956, 0.4832], ["O", 0.1512, 0.1178, 0.5592], ["La", 0.1295, 0.317, 0.4792], ["O", 0.1638, 0.2073, 0.8153], ["O", 0.8196, 0.1427, 0.7961], ["O", 0.0127, 0.5786, 0.1475], ["O", 0.5674, 0.1364, 0.9979], ["O", 0.6598, 0.9371, 0.4971], ["La", 0.8442, 0.3544, 0.8548], ["Be", 0.448, 0.4278, 0.2904], ["La", 0.7646, 0.1025, 0.3469], ["Be", 0.529, 0.3704, 0.8214], ["O", 0.8756, 0.2437, 0.264], ["Be", 0.0764, 0.3962, 0.9696], ["La", 0.2246, 0.4267, 0.7686], ["O", 0.5744, 0.0253, 0.7907], ["O", 0.3091, 0.7384, 0.4777], ["O", 0.1707, 0.5666, 0.6277], ["La", 0.4466, 0.5632, 0.065], ["La", 0.0861, 0.9611, 0.4406], ["O", 0.0388, 0.4833, 0.87], ["La", 0.646, 0.5857, 0.7072], ["O", 0.1594, 0.2403, 0.2782]]}, "structure_after_r2scan": {"lattice_angstrom": [[11.28, -0.068, -0.238], [-0.068, 11.358, -0.028], [-0.238, -0.028, 11.843]], "sites_fractional": [["O", 0.0136, 0.3282, 0.0575], ["O", 0.4703, 0.233, 0.8085], ["La", 0.3673, 0.5486, 0.5106], ["O", 0.9767, 0.4504, 0.3949], ["La", 0.9283, 0.7087, 0.7724], ["La", 0.8501, 0.4413, 0.2126], ["O", 0.1104, 0.793, 0.3124], ["La", 0.2791, 0.8284, 0.2133], ["O", 0.6458, 0.8651, 0.9671], ["O", 0.9022, 0.797, 0.9639], ["Be", 0.7025, 0.1791, 0.0454], ["O", 0.6576, 0.5157, 0.1029], ["La", 0.4747, 0.8515, 0.8478], ["La", 0.8054, 0.9789, 0.9057], ["O", 0.2911, 0.0522, 0.9145], ["Be", 0.5514, 0.1354, 0.8651], ["Be", 0.7487, 0.7173, 0.3031], ["La", 0.0018, 0.147, 0.1537], ["O", 0.8075, 0.8626, 0.7297], ["La", 0.9508, 0.8066, 0.1838], ["O", 0.721, 0.4617, 0.3523], ["La", 0.5224, 0.3107, 0.5756], ["La", 0.8248, 0.4225, 0.5204], ["Be", 0.5327, 0.6884, 0.3136], ["O", 0.2684, 0.6265, 0.1318], ["O", 0.5812, 0.0802, 0.2877], ["O", 0.8819, 0.0239, 0.5271], ["O", 0.3559, 0.0707, 0.1298], ["O", 0.714, 0.2355, 0.5205], ["O", 0.2917, 0.98, 0.367], ["La", 0.3801, 0.243, 0.0086], ["O", 0.3453, 0.9178, 0.6712], ["O", 0.4419, 0.687, 0.6966], ["Be", 0.4183, 0.5986, 0.8031], ["O", 0.0388, 0.7952, 0.5708], ["O", 0.7985, 0.5696, 0.856], ["O", 0.4419, 0.4659, 0.756], ["O", 0.8769, 0.7146, 0.3533], ["O", 0.4895, 0.5561, 0.3152], ["O", 0.1241, 0.8523, 0.0674], ["La", 0.1279, 0.6451, 0.9865], ["La", 0.9897, 0.1307, 0.6843], ["Be", 0.6224, 0.5418, 0.399], ["Be", 0.0798, 0.8918, 0.9454], ["O", 0.5231, 0.3913, 0.961], ["O", 0.2289, 0.395, 0.9924], ["O", 0.6506, 0.6858, 0.3849], ["La", 0.1779, 0.4338, 0.1976], ["O", 0.6549, 0.3802, 0.7589], ["La", 0.3205, 0.1177, 0.6874], ["La", 0.6836, 0.0654, 0.6355], ["O", 0.5322, 0.6468, 0.8971], ["O", 0.0468, 0.0246, 0.9203], ["O", 0.22, 0.4893, 0.3805], ["O", 0.7293, 0.7799, 0.1889], ["O", 0.8239, 0.6166, 0.6151], ["O", 0.3979, 0.3768, 0.1775], ["O", 0.3999, 0.873, 0.0298], ["La", 0.2256, 0.7519, 0.6848], ["Be", 0.6386, 0.4023, 0.0349], ["O", 0.4416, 0.3437, 0.3958], ["O", 0.2929, 0.6133, 0.8592], ["O", 0.1101, 0.8022, 0.8466], ["Be", 0.3355, 0.9913, 0.0238], ["O", 0.9874, 0.3171, 0.6191], ["O", 0.4704, 0.1091, 0.5462], ["La", 0.3846, 0.1567, 0.3149], ["O", 0.4771, 0.8011, 0.2728], ["Be", 0.1607, 0.0928, 0.8881], ["La", 0.7256, 0.6816, 0.0046], ["O", 0.9548, 0.9975, 0.2841], ["La", 0.5798, 0.9437, 0.143], ["O", 0.2991, 0.3233, 0.5989], ["O", 0.7891, 0.0809, 0.0841], ["La", 0.073, 0.6357, 0.4337], ["La", 0.8114, 0.807, 0.5245], ["O", 0.5906, 0.5078, 0.5287], ["O", 0.7393, 0.312, 0.0357], ["La", 0.4381, 0.8929, 0.4877], ["O", 0.1474, 0.1139, 0.5588], ["La", 0.1306, 0.3136, 0.4696], ["O", 0.1592, 0.2004, 0.8078], ["O", 0.8225, 0.1592, 0.7945], ["O", 0.9979, 0.5876, 0.1427], ["O", 0.5774, 0.1377, 0.9953], ["O", 0.6406, 0.9114, 0.5215], ["La", 0.8422, 0.3608, 0.864], ["Be", 0.45, 0.4243, 0.2935], ["La", 0.7756, 0.1136, 0.3612], ["Be", 0.5247, 0.3691, 0.8237], ["O", 0.8847, 0.2471, 0.2715], ["Be", 0.0923, 0.3817, 0.9688], ["La", 0.2166, 0.42, 0.7597], ["O", 0.5786, 0.0261, 0.7961], ["O", 0.297, 0.7326, 0.4842], ["O", 0.1764, 0.5572, 0.6179], ["La", 0.4389, 0.5563, 0.0574], ["La", 0.0882, 0.9576, 0.4389], ["O", 0.0409, 0.4614, 0.872], ["La", 0.6355, 0.5816, 0.7136], ["O", 0.1672, 0.2396, 0.2772]]}, "run_times": ["r²SCAN and HSE06 on the channel's crystal in our DFT code (8 atoms): 8 s on 16 vCPUs (Intel Xeon).", "melt, quench and vibrations of the glass with PET-MAD, 6 runs (101 atoms): 2,463 to 2,629 s each on 4 vCPUs (AMD EPYC).", "r²SCAN relaxation of the glass in our DFT code, 6 runs (101 atoms): 337 to 591 s each on 16 vCPUs (AMD EPYC, Intel Xeon).", "levels of the glass in our DFT code, once with HSE06 and twice with dielectric-dependent PBE0, 6 runs (101 atoms): 236 to 787 s each on 16 vCPUs (AMD EPYC, Intel Xeon).", "melt and quench of the insulator on the channel with PET-MAD, 10 runs (274 atoms): 826 to 1,946 s each on 16 vCPUs (AMD EPYC, Intel Xeon).", "r²SCAN relaxation of the stack in our DFT code, 10 runs (370 atoms): 207 to 620 s each on 16 vCPUs (AMD EPYC, Intel Xeon)."]}